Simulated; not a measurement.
{"formula": "TiTaN2", "space_group": "P4/mmm", "property": "dilute substitutional solute", "of": {"solute": "Rh"}, "method": {"name": "r²SCAN supercell, relaxed in a fixed cell and corrected for its strain", "program": "dft", "known_error": "In pure non-magnetic metals, plain r²SCAN missed 22 measured heats of solution by 0.13 eV on average and up to 0.5, 32 changes of volume by 0.6 Å³ and up to 3.8, with transition metals' the worst, and 18 bindings with a vacancy by 0.07 eV and up to 0.2, and all three heats at saturation were 0.3 to 0.7 eV too high; no compound was checked."}, "notes": ["One atom of Rh took the place of one of Ta or Ti or N in a supercell of 72 atoms that repeats every 9.6 Å, and the atoms were relaxed in the fixed cell. Each of four unlike sites was calculated.", "No site between the atoms was calculated. Each relaxation kept its starting symmetry, so a lower form with less would have been missed. Zero-point motion and the entropy of vibrations are left out.", "An element's sites are numbered in the order in which the structure lists them.", "The values leave out spin–orbit coupling."], "values": {"replaces": "Ta", "heat_of_solution_from_its_element_eV": 1.69, "chemical_potential_of_the_replaced_atom_for_that_heat_from_its_element_eV": -1.56, "heat_of_solution_at_saturation_eV": 2.04, "change_of_volume_Å3_per_solute_atom": 1.5, "solute_moment_μB": 1.3}, "structure": {"cell": {"a": 3.061, "c": 4.31}, "sites": [["Ti", "1a", 0, 0, 0], ["Ta", "1d", 0.5, 0.5, 0.5], ["N", "1b", 0, 0, 0.5], ["N", "1c", 0.5, 0.5, 0]], "relaxed_in": "r²SCAN", "starting_structure": "an ordered model of a disordered alloy, made by putting other elements into a structure from the Materials Project or the Crystallography Open Database and relaxing it with the learned potential PET-OMat"}, "ground_state": {"method": "r²SCAN", "program": "dft", "energy_above_hull_meV_per_atom": 154, "magnetic_order": "none"}, "notes_on_the_results": {"notes": ["Its heat of solution on Ta is 1.69 eV, counted from fcc Rh (space group Fm-3m). That is for the growth of the host that favours the solute most, with a chemical potential, counted from the element at 0 K, of −1.56 eV for Ta, in equilibrium with solid TiN from the Materials Project and solid TiTa₉N₁₂ from our own calculations. It would be 2.28 eV on Ti, 3.30 eV on N2 and 3.94 eV on N1, in the growth that favours each. So those differences aren't site preferences. In a growth in which the host is poorest in Ta, the Rh prefers the site of Ta to that of Ti by 0.59 eV. In a growth in which the host is poorest in Ti, the Rh prefers the site of Ta to that of Ti by 0.59 eV. In a growth in which the host is poorest in N, the Rh prefers the site of Ta to that of N2 by 0.43 eV. At saturation the heat on Ta is 2.04 eV, with chemical potentials, counted from the elements at 0 K, of −0.34 eV for Rh and −1.56 eV for Ta, in equilibrium with solid TiN from the Materials Project, solid TaRh₃ from the Materials Project and solid TiTa₉N₁₂ from our own calculations. That heat depends on how stable solid TiTa₉N₁₂ really is, for which only a predicted structure was used. The higher that is, the less dissolves. The host lies 154 meV per atom above its competing phases, which set the chemical potentials. Its own atoms' are on average that much higher, and one element's may be several times that, which would shift the heats.", "Relaxing moves the nearest atoms: 6 N by 0.10 Å outwards on average. By the cell's stress and the host's bulk modulus, each atom of Rh would swell the crystal by 1.5 Å³, or 15% of a mean atom's volume. The Rh has a moment of 1.27 μB. A real solute's may fluctuate or be screened, which this calculation can't show, and its size and heat depend on it. The cell has a net moment of 2.00 μB, along the solute's."]}, "run_times": {"this_property": ["Choice of a supercell: 3 s on 16 vCPUs (AMD EPYC).", "r²SCAN single point, 15 runs: from 15 s (4 atoms, 3,888 k-points) to 6.3 min (72 atoms, 6×6×6 k-mesh, spin-polarised) on 16 vCPUs (AMD EPYC), summing to 36 min.", "r²SCAN relaxation in a fixed cell, 10 runs (72 atoms, 3×3×3 k-mesh): from 45 s (7 steps) to 8.8 min (spin-polarised, 14 steps) on 16 vCPUs (AMD EPYC), summing to 26 min.", "Together these used 17 vCPU-hours.", "Its runs, timed or not, include those on the perfect crystal, but not any shared ones behind its elements' energies and its competing phases."]}}